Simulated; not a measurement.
{"formula": "La2Rh3Pt", "space_group": "R-3m", "property": "electric field gradients and quadrupole couplings", "method": {"name": "r²SCAN", "program": "dft", "known_error": "These runs use's own PAW data, which differ from the ground state's."}, "notes": ["The gradients are for atoms at rest. Vzz is the tensor's principal value of largest size. A coupling is the size of eQVzz/h, for the isotope's tabulated quadrupole moment Q (Stone, IAEA, INDC(NDS)-0833, 2021).", "Spin–orbit coupling is left out, which can move the gradients at and beside Pt. In our tests it moved some heavy elements' by next to nothing, and Bi's in Bi₂Se₃ by over half.", "We haven't compared a gradient at Pt with measurement, so the known error doesn't cover it."], "caution": "Some of these results are doubtful; see the notes after them.", "values": {"sites": {"La": {"Vzz_1e21_V_per_m2": 1.54, "asymmetry": 0.0, "isotope": "139La", "quadrupole_coupling_size_MHz": 7.67, "highest_NQR_line_MHz": 1.64}, "Rh": {"Vzz_1e21_V_per_m2": -9.4, "asymmetry": 0.05}, "Pt": {"Vzz_1e21_V_per_m2": -28.8, "asymmetry": 0.0, "Vzz_axis": "along c"}}}, "structure": {"cell": {"a": 5.46, "c": 13.219}, "sites": [["La", "6c", 0, 0, 0.3755], ["Rh", "9d", 0.5, 0, 0.5], ["Pt", "3a", 0, 0, 0]], "relaxed_in": "r²SCAN", "starting_structure": "a calculated one from the Alexandria database"}, "ground_state": {"method": "r²SCAN", "program": "dft", "energy_above_hull_meV_per_atom": 0, "magnetic_order": "none"}, "notes_on_the_results": {"notes": ["By Löwdin's projections in the DFT code, Pt's d orbitals hold 8.90 electrons, and dxy + dx²−y² − (dxz + dyz)/2 − dz² is +0.11, with z along the axis of Vzz. These counts move charge from anions to cations, so they compare only between sites with like neighbours, and to about 0.03 electron. A positive imbalance makes Vzz more positive, but uneven p orbitals, which aren't counted, often outweigh it.", "The gradient at Pt is what is left of large parts that cancel.", "At La and Rh, a coarser mesh of k-points may change the gradient by up to a quarter, or by 0.04 × 10²¹ V/m² where it is small."]}, "run_times": {"this_property": ["r²SCAN single point with electric field gradients (6 atoms, 15×15×15 k-mesh): 51 s on 4 vCPUs (Intel Xeon).", "r²SCAN single point with electric field gradients on a coarser k-mesh as a check (6 atoms, 12×12×12 k-mesh): 11 s on 4 vCPUs (AMD EPYC).", "r²SCAN single point (6 atoms, 9×9×9 k-mesh): 21 s on 4 vCPUs (AMD EPYC).", "Together these used 5.5 vCPU-minutes."]}}